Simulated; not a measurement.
{"formula": "LaFeZn11", "space_group": "C2/m", "property": "plasma frequency and Fermi velocity", "method": {"name": "r²SCAN", "program": "The DFT code and BoltzTraP2 26.3.1", "known_error": "In our tests on 28 metals, its plasma frequencies missed the measured ones by 13% in the median and were mostly too high, most of all in the magnets Fe and FeSn, at 1.7 and 2.6 times the measured."}, "notes": ["BoltzTraP2 interpolated the bands from 8416 irreducible k-points. The sums over the Fermi surface are at 300 K, without spin–orbit coupling. The plasma frequency is Drude's, unscreened. All electrons are taken to have one mean free path λ, which isn't calculated. Correlations that make electrons heavier are left out.", "These are the figures of the magnetic order that is given, and can change much with that order.", "The remaining notes are on the crystal's structure and ground state.", "r²SCAN puts the magnetic metals Cr, Fe and Co too low in energy beside many of their compounds, so one that has been made can seem unstable, most of all where that element is among its competing phases.", "r²SCAN can give a metal moments that are too large, or that the real one lacks, and can choose the wrong order."], "values": {"plasma_frequency_eV": 2.89, "rms_fermi_velocity_1e5_m_per_s": 4.1, "resistivity_times_mean_free_path_1e-16_ohm_m2": 27.4, "lowest_plasma_frequency_eV": 2.35, "highest_plasma_frequency_eV": 3.44, "resistivity_times_mean_free_path_along_best_axis_1e-16_ohm_m2": 21.4, "resistivity_times_mean_free_path_along_worst_axis_1e-16_ohm_m2": 36.1}, "structure": {"cell": {"a": 5.032, "b": 12.685, "c": 6.808, "beta": 111.11}, "sites": [["La", "2a", 0, 0, 0], ["Fe", "2d", 0, 0.5, 0.5], ["Zn", "2c", 0, 0, 0.5], ["Zn", "4e", 0.25, 0.25, 0], ["Zn", "8j", 0.1093, 0.3868, 0.2305], ["Zn", "8j", 0.1909, 0.1763, 0.3589]], "relaxed_in": "r²SCAN", "starting_structure": "a calculated one from the Alexandria database"}, "ground_state": {"method": "r²SCAN", "program": "dft", "energy_above_hull_meV_per_atom": 74, "magnetic_order": "antiferromagnetic"}, "notes_on_the_results": {"notes": ["The plasma frequency is 3.44 eV normal to the bc plane, 2.78 along c and 2.35 along b, with a root mean square of 2.89. On their own k-mesh, these sums have 0.30 states per eV and atom at the Fermi level.", "The resistivity times λ is 21.4 × 10⁻¹⁶ Ω m² at 8° from the normal to the bc plane, 28.6 at 8° from c and 36.1 along b, with a harmonic mean of 27.4."]}, "run_times": {"this_property": ["r²SCAN single point with band energies, 28 runs (26 atoms, 240 k-points, spin-polarised): from 60 s (bands at 72 k-points) to 4.3 min (bands at 647 k-points) on 16 vCPUs (AMD EPYC), summing to 89 min.", "BoltzTraP2, band interpolation and Boltzmann transport, 5 runs (26 atoms, 18 bands): from 5 s (72 irreducible k-points) to 73 s (3,092 irreducible k-points) on 4 vCPUs (AMD EPYC), summing to 1.8 min.", "BoltzTraP2, band interpolation and Boltzmann transport (26 atoms, 18 bands, 8,416 irreducible k-points): 3.5 min on 32 vCPUs (AMD EPYC).", "Together these used 26 vCPU-hours."]}}